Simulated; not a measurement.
{"stack_from_the_bottom_up": "Ru(0001) | Rh(111), in a second orientation", "subject": "The electrical resistance and the adhesion of a clean, sharp join of two conductors, as at the floor of a via in a chip's wiring.", "series": ["Sharp joins of Rh and Ru (what changes is their faces or their orientation, and with those the strains of the match)"], "method": {"structure": "Plane-wave PAW r²SCAN in our DFT code, at 0 K, with a smooth cutoff centred on 450 eV and no spin–orbit coupling. The slab has 70 atoms and 44 Å², with vacuum beyond it and a dipole correction. Its crystals share one plane lattice, at which each bulk was relaxed along the normal. Each lead's outer planes keep that bulk's spacing, and the upper ones move as one block. The rest was relaxed with 16 k-points in the plane and 0.2 eV of Gaussian smearing, without spin.", "search": "The learned potentials PET-MAD-XS and PET-MAD proposed forms, in 405 relaxations and short anneals. Those varied each crystal's translation and twin, and the number of each lead's atoms at its face (by whole formula units), which come from or go to its bulk. 2 of 2 independent searches ended within 0.01 J/m² of PET-MAD's lowest. r²SCAN relaxed 5 forms, and the lowest that kept both leads' crystals whole is given. The faces, their terminations and orientation, and the repeat were chosen, and not searched. The interfaces were kept sharp, so mixing and reaction weren't tried.", "resistance": "Landauer transmission at zero bias between two semi-infinite perfect crystals, from plane-wave PAW DFT in our DFT code, in r²SCAN, PBEsol and LAK (the meta-GGA of Lebeda, Aschebrock and Kümmel), all on one structure. The junction's potential comes from a slab of 140 atoms, with about 15 Å or more of each crystal, k-points that span 38 Å or more, a Gaussian smearing of 0.1 eV and no search for lower electronic states. Each crystal's potential comes from a bulk run of its own. The plane waves fade out smoothly around 450 eV in r²SCAN, 360 eV in PBEsol and 570 eV in LAK. The conductance per area, G, is averaged over the electrons' energies at 300 K, with the atoms at rest, and is summed over 130 inequivalent k-points in r²SCAN, on a fixed mesh of 16×16. With G₁ and G₂ the perfect crystals' ballistic conductances, the specific resistance is 1/G − (1/G₁ + 1/G₂)/2, a formula that takes the arriving electrons' directions to be randomised. 1 fΩ m² is 10⁻¹⁵ Ω m².", "adhesion": "The work of adhesion parts two materials. A bare lead is left with a perfect, pure face, for which any atoms come from or go to its bulk. Each half keeps the stack's plane lattice, and was shaken and relaxed by r²SCAN, with no search for reconstructions. The energies are single points with 36 k-points and 0.15 eV of smearing, extrapolated to none, each with a search for lower electronic states, which tries other magnetic orders in r²SCAN only. PBEsol and RPBE use r²SCAN's structures, scaled evenly to their own mean volume of the two leads."}, "checks_and_errors": {"resistance": "This method missed its lab check. On sharp joins of 27 pairs of elemental metals, the main method differed from the resistances measured in cold, mostly sputtered multilayers by a factor of 1.8 on average, with 16 too high, and several off by over threefold. A magnet counted by a quarter of the sum of its two spins' resistances. Without the 4 pairs that mix most in those samples the mean factor was 1.6. Where two pairs' measurements differ by over 75%, it ordered them rightly 83% of the time. Through a layer of h-BN it was many orders of magnitude under the one measurement, whose transferred sheet may not have been in clean contact. We found no usable measurement for a conducting liner, a residue or a compound's join. As a second code, SIESTA with TBtrans repeated 88 of our smaller junctions in PBEsol, on the same structures and by the same formula. Of those, 53 had a liner or residue, and 81 were drawn at random. It gave no result on 2 more. It hadn't finished 2 more. Our DFT code's whole resistance differed from SIESTA's by a median 1.9%, and by at most 17%.", "adhesion": "Works of adhesion missed our lab check, on 12 similar pairs, nearly all with Cu. Clean cells at 0 K differed from the measurements, most of which were made hot, by 99% of their size on average (10 too high).", "our_tests_of_these_stacks": "In 12 stacks, longer leads with refined k-points moved the resistance by under 4%, but by 9% through graphene. In eight, denser k-points moved the work by under 1%. Relaxing 4 Å more of each lead moved the work by up to 3%, and the resistance by up to 4% in six joins and by 5, 9 and 21% through three crystalline films. In 12 joins drawn at random, a search of twice the effort from another seed found a form over 0.01 J/m² lower once, by 0.02 J/m². Another orientation can change both values far more.", "limits": "A real join is often rough, mixed or contaminated. A small repeat has no widely spaced misfit dislocations, and fixes the crystals' orientation and strain."}, "layers_in_r²SCAN": {"lower Ru": {"crystal": "hcp", "surface_cells": 7, "principal_strains_in_the_plane_percent": [-0.3, -0.3], "strain_along_the_normal_percent": 0.2}, "upper Rh": {"crystal": "fcc", "surface_cells": 7, "principal_strains_in_the_plane_percent": [0.3, 0.3], "strain_along_the_normal_percent": -0.2, "least_angle_between_its_closest_rows_and_those_of_the_crystal_below_deg": 22}, "atoms_added_to_the_lower_and_the_upper_lead's_perfect_face": [0, 0]}, "resistance": {"by_method": {"r²SCAN": {"specific_resistance_fOhm_m2": 0.557, "conductance_per_fOhm_m2": 0.9257, "perfect_crystal's_ballistic_conductance_per_fOhm_m2": {"lower Ru": 1.69, "upper Rh": 2.2}, "percent_of_channels_reflected": {"lower Ru": 45.2, "upper Rh": 57.9}, "percent_that_must_reflect_for_want_of_a_channel_at_the_same_wavevector_of_this_cell": {"lower Ru": 1.0, "upper Rh": 24.0}, "change_in_the_resistance_on_every_other_k_point_percent": -1.3}, "PBEsol": {"specific_resistance_fOhm_m2": 0.546, "conductance_per_fOhm_m2": 0.9319, "perfect_crystal's_ballistic_conductance_per_fOhm_m2": {"lower Ru": 1.68, "upper Rh": 2.19}, "percent_of_channels_reflected": {"lower Ru": 44.4, "upper Rh": 57.4}, "percent_that_must_reflect_for_want_of_a_channel_at_the_same_wavevector_of_this_cell": {"lower Ru": 1.0, "upper Rh": 24.0}, "change_in_the_resistance_on_every_other_k_point_percent": -1.2}, "LAK": {"specific_resistance_fOhm_m2": 0.57, "conductance_per_fOhm_m2": 0.9177, "perfect_crystal's_ballistic_conductance_per_fOhm_m2": {"lower Ru": 1.7, "upper Rh": 2.22}, "percent_of_channels_reflected": {"lower Ru": 45.9, "upper Rh": 58.7}, "percent_that_must_reflect_for_want_of_a_channel_at_the_same_wavevector_of_this_cell": {"lower Ru": 2.0, "upper Rh": 25.0}, "change_in_the_resistance_on_every_other_k_point_percent": -0.8}}, "range_across_methods_as_percent_of_their_mean": 4.4, "what_it_adds_to_a_via_of_10_by_10_nm_in_r²SCAN_ohm": 5.57, "specific_resistance_if_the_join_scattered_every_electron_at_random_from_r²SCAN's_leads_fOhm_m2": 0.524}, "adhesion": {"lower Ru | upper Rh": {"work_of_adhesion_J_m2": {"r²SCAN": 4.55, "PBEsol": 4.89, "RPBE": 3.76}, "work_functions_of_the_parted_faces_in_r²SCAN_eV": {"lower half": 4.97, "upper half": 5.13}}}, "with_copper_for_comparison": {"Cu(111) | Ru(0001)": {"specific_resistance_fOhm_m2": {"r²SCAN": 1.05, "PBEsol": 1.06, "LAK": 1.04}, "work_of_adhesion_J_m2": {"r²SCAN": 3.33, "PBEsol": 3.56, "RPBE": 2.57}}, "Cu(111) | Rh(111)": {"specific_resistance_fOhm_m2": {"r²SCAN": 0.422, "PBEsol": 0.427, "LAK": 0.418}, "work_of_adhesion_J_m2": {"r²SCAN": 3.27, "PBEsol": 3.48, "RPBE": 2.46}}}, "bonds_and_charges_in_r²SCAN": {"lower Ru | upper Rh": {"spacing_of_the_two_first_layers_A": 2.14, "their_ranges_of_heights_A": [0.03, 0.08], "pairs_of_the_two_materials": {"Ru-Rh": {"shortest_A": 2.61, "within_3.44_A": {"per_nm2": 47.7, "mean_A": 2.64}}}, "atoms_at_the_interface": {"lower Ru": {"Ru": {"atoms": 7, "mean_bader_charge_e": 0.08, "mean_hirshfeld_moment_muB": 0.01}}, "upper Rh": {"Rh": {"atoms": 7, "mean_bader_charge_e": -0.07, "mean_hirshfeld_moment_muB": -0.01}}}}, "the leads' deeper relaxed planes": {"lower Ru": {"Ru": {"atoms": 14, "mean_bader_charge_e": 0.0, "mean_hirshfeld_moment_muB": 0.0}}, "upper Rh": {"Rh": {"atoms": 14, "mean_bader_charge_e": -0.01, "mean_hirshfeld_moment_muB": -0.1}}}, "net_bader_charge_e_per_nm2": {"lower Ru": 1.4, "upper Rh": -1.4}}, "notes": ["r²SCAN found moments of up to 0.4 μB in the stack and 0.5 μB in the upper half, counting the slab's far faces. The other methods' single points lost them, so those moments may be an artefact of r²SCAN."], "structure": {"about": "The relaxed slab. Its first 14 atoms and its next 14 are perfect crystal, which the lower and the upper lead continue.", "cell_A": [[7.1325, 0.0, 0.0], [-3.5662, 6.1769, 0.0], [0.0, 0.0, 33.0]], "atoms_A": [["Ru", 0.0, 0.0, 8.635], ["Ru", -0.509, 2.647, 8.635], ["Ru", -1.019, 5.295, 8.635], ["Ru", 2.038, 1.765, 8.635], ["Ru", 1.528, 4.412, 8.635], ["Ru", 4.585, 0.882, 8.635], ["Ru", 4.076, 3.53, 8.635], ["Ru", -2.547, 5.0, 6.5], ["Ru", 0.509, 1.471, 6.5], ["Ru", 0.0, 4.118, 6.5], ["Ru", 3.057, 0.588, 6.5], ["Ru", 2.547, 3.236, 6.5], ["Ru", 2.038, 5.883, 6.5], ["Ru", 5.095, 2.353, 6.5], ["Rh", 4.486, 3.3, 23.857], ["Rh", 1.939, 2.418, 23.857], ["Rh", -0.608, 1.536, 23.857], ["Rh", 3.977, 0.653, 23.857], ["Rh", -2.137, 5.948, 23.857], ["Rh", 2.448, 5.065, 23.857], ["Rh", -0.099, 4.183, 23.857], ["Rh", -1.627, 4.477, 26.047], ["Rh", 2.958, 3.595, 26.047], ["Rh", 0.411, 2.712, 26.047], ["Rh", 4.996, 1.83, 26.047], ["Rh", 2.448, 0.947, 26.047], ["Rh", 7.034, 0.065, 26.047], ["Rh", 0.92, 5.359, 26.047], ["Ru", -2.528, 4.983, 15.022], ["Ru", 0.507, 1.482, 15.019], ["Ru", 0.0, 4.114, 15.033], ["Ru", 3.055, 0.597, 15.015], ["Ru", 2.565, 3.232, 15.01], ["Ru", 2.029, 5.864, 15.019], ["Ru", 5.081, 2.341, 15.008], ["Ru", 0.003, -0.004, 12.912], ["Ru", -0.512, 2.643, 12.919], ["Ru", -1.016, 5.294, 12.923], ["Ru", 2.036, 1.765, 12.912], ["Ru", 1.53, 4.406, 12.923], ["Ru", 4.585, 0.875, 12.912], ["Ru", 4.081, 3.527, 12.909], ["Ru", -2.544, 4.998, 10.765], ["Ru", 0.51, 1.468, 10.765], ["Ru", 0.001, 4.115, 10.767], ["Ru", 3.058, 0.583, 10.762], ["Ru", 2.548, 3.233, 10.761], ["Ru", 2.039, 5.877, 10.765], ["Ru", 5.098, 2.35, 10.76], ["Rh", 2.458, 0.904, 19.507], ["Rh", 7.031, 0.068, 19.555], ["Rh", 0.902, 5.395, 19.487], ["Rh", -1.661, 4.448, 19.512], ["Rh", 2.92, 3.604, 19.485], ["Rh", 0.453, 2.705, 19.513], ["Rh", 5.022, 1.867, 19.475], ["Rh", 3.469, 2.123, 21.678], ["Rh", 0.931, 1.237, 21.69], ["Rh", 5.501, 0.369, 21.687], ["Rh", -0.612, 5.64, 21.698], ["Rh", 3.966, 4.768, 21.692], ["Rh", 1.426, 3.901, 21.696], ["Rh", -1.102, 3.006, 21.693], ["Rh", 2.008, 1.795, 17.154], ["Rh", 1.545, 4.389, 17.17], ["Rh", 4.572, 0.83, 17.157], ["Rh", 4.121, 3.529, 17.185], ["Rh", -3.564, 6.171, 17.104], ["Rh", -0.537, 2.627, 17.151], ["Rh", -1.003, 5.319, 17.173]]}, "run_times": ["r²SCAN relaxation of a bulk crystal, in our DFT code, 2 runs (1 to 2 atoms): 4 to 7 s each on 8 vCPUs (AMD EPYC).", "r²SCAN relaxation of the bulk crystals on their common plane lattice, in our DFT code (1 atoms): 13 s on 16 vCPUs (AMD EPYC).", "search for the stack's forms with the learned potentials PET-MAD-XS and PET-MAD, 2 runs (70 atoms): 194 to 233 s each on 16 vCPUs (AMD EPYC).", "r²SCAN relaxation of the stack, in our DFT code, 5 runs (70 atoms): 93 to 292 s each on 16 vCPUs (AMD EPYC, Intel Xeon).", "r²SCAN single point, in our DFT code, 3 runs (35 to 70 atoms): 246 to 1,139 s each on 16 vCPUs (AMD EPYC).", "r²SCAN relaxation of one of the parted halves, in our DFT code, 2 runs (35 atoms): 252 to 265 s each on 16 vCPUs (Intel Xeon).", "PBEsol relaxation of a bulk crystal, in our DFT code, 2 runs (1 to 2 atoms): 9 to 10 s each on 8 vCPUs (AMD EPYC).", "PBEsol single point, in our DFT code, 3 runs (35 to 70 atoms): 268 to 703 s each on 16 vCPUs (AMD EPYC, Intel Xeon).", "RPBE relaxation of a bulk crystal, in our DFT code, 2 runs (1 to 2 atoms): 6 to 7 s each on 8 vCPUs (AMD EPYC).", "RPBE single point, in our DFT code, 3 runs (35 to 70 atoms): 148 to 587 s each on 16 vCPUs (AMD EPYC, Intel Xeon).", "r²SCAN transmission in our DFT code (140 atoms): 77 s on one H100.", "PBEsol transmission in our DFT code (140 atoms): 81 s on one H100.", "LAK transmission in our DFT code (140 atoms): 95 s on one H100."]}